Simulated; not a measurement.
{"formula": "LiGdSe2", "space_group": "R-3m", "property": "electronic permittivity and Born charges", "method": {"name": "HSE06 perturbation theory, with the ions held, on the structure from r²SCAN, in its magnetic order and averaged over that order's domains", "program": "dft", "known_error": "In our tests of HSE06 on 15 magnetic insulators, beside four in which it gave no value or didn't finish, the electronic permittivity was typically 6% from the measured one, and no crystal's mean error was much over 10%, except in two compounds of Eu, whose values were 20 and 51% too high."}, "notes": ["The indices and the reflectance, at normal incidence, hold well below the gap and above the vibrations, and the polarisability is by Clausius and Mossotti's relation. A single permittivity is a mean over directions, and the single index and the reflectance follow from the mean electronic permittivity. The principal indices are listed lowest first, and the birefringence is their spread.", "Tensors have x along a and y in the plane of a and b, and a Born tensor is that of the atom at its site's listed position, with a row for each direction of the field.", "The structure's stability wasn't tested in HSE06.", "The remaining notes are on the crystal's structure and ground state.", "The gap in r²SCAN is typically 20 to 30% too narrow, by our tests.", "r²SCAN can choose the wrong magnetic order, or give one to a crystal that really has none."], "caution": "Some of these results are doubtful; see the notes after them.", "values": {"electronic_permittivity": 6.01, "refractive_index": 2.45, "principal_refractive_indices": [2.315, 2.518, 2.518], "birefringence": 0.203, "reflectance_below_the_gap": 0.177, "electronic_polarisability_Å3_per_formula_unit": 14.2, "electronic_permittivity_tensor": [[6.34, 0, 0], [0, 6.34, 0], [0, 0, 5.36]], "born_charges_e": [{"site": "Li", "mean": 1.44, "tensor": [[1.29, 0, 0], [0, 1.29, 0], [0, 0, 1.74]]}, {"site": "Gd", "mean": 3.6, "tensor": [[4.23, 0, 0], [0, 4.23, 0], [0, 0, 2.36]]}, {"site": "Se", "mean": -2.52, "tensor": [[-2.76, 0, 0], [0, -2.76, 0], [0, 0, -2.05]]}]}, "structure": {"cell": {"a": 4.107, "c": 19.494}, "sites": [["Li", "3a", 0, 0, 0], ["Gd", "3b", 0, 0, 0.5], ["Se", "6c", 0, 0, 0.2511]], "relaxed_in": "r²SCAN", "starting_structure": "a calculated one from the Materials Project"}, "ground_state": {"method": "r²SCAN", "program": "dft", "energy_above_hull_meV_per_atom": 0, "magnetic_order": "antiferromagnetic"}, "notes_on_the_results": {"notes": ["Those differ slightly, which adds to the error of any difference between the runs, and can by itself fail a check.", "The field's first k-mesh was too coarse, so HSE06's response is from a finer one.", "The remaining notes are on the crystal's structure and ground state.", "Learned potentials relaxed some other structures of this formula and put them higher, and DFT didn't calculate them, so one may still be lower."]}, "run_times": {"this_property": ["HSE06 single point (16 atoms, 16 k-points, spin-polarised): 36 s on 16 vCPUs (AMD EPYC).", "HSE06 DFPT permittivity and Born charges with their ground state (16 atoms, 16 k-points, spin-polarised): 25 min on 32 vCPUs (Intel Xeon).", "PBEsol single point (16 atoms, 30 k-points, spin-polarised): 13 s on 4 vCPUs (AMD EPYC).", "PBEsol single point (16 atoms, 120 k-points, spin-polarised): 14 s on 16 vCPUs (AMD EPYC).", "PBEsol single point with band energies, 5 runs (16 atoms, 120 k-points, spin-polarised): from 13 s (bands at 15 k-points) to 26 s (bands at 62 k-points) on 16 vCPUs (AMD EPYC), summing to 95 s.", "PBEsol DFPT permittivity and Born charges with their ground state (16 atoms, 16 k-points, spin-polarised): 1.9 min on 16 vCPUs (AMD EPYC).", "PBEsol DFPT permittivity and Born charges with their ground state (16 atoms, 72 k-points, further k-points of its own for the field's response, spin-polarised): 1.9 min on 16 vCPUs (AMD EPYC).", "HSE06 DFPT permittivity and Born charges with their ground state (16 atoms, 48 k-points, further k-points of its own for the field's response, spin-polarised): 19 min on 32 vCPUs (AMD EPYC).", "Together these used 25 vCPU-hours."]}}